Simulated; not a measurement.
{"formula": "Rh6Be5As", "space_group": "Cmmm", "property": "orbital make-up of the electronic states", "method": {"name": "r²SCAN, with Löwdin's projections of the states", "program": "our DFT code", "known_error": "In our tests on 61 crystals, our DFT code and VASP agreed within 0.05 eV on a centre and 1 point on a share nine times in ten, but another choice of orbitals often changes a share by 10 to 60% of itself, and typically moves a centre by 0.1 eV, or by 0.3 for an early metal's d and 0.7 for a metal's p."}, "notes": ["Our DFT code projects the states on free atoms' orbitals, made orthogonal by Löwdin's method, and our own script averages over energy, so counts and shares are approximate.", "A shell's centre is the mean energy of the middle 80% of its filled states, over all its element's atoms, and its marks are the means around their 10% and 90% points. Its count includes its share of the bonds, so a formally empty shell has one too.", "Energies are from the Fermi level, and states are counted down to −12 eV, or −17 for As 4s and As 4p. A shell may have gaps between its marks, so its centre is a mean and needn't be a level. Weight in a distant band can pull a mark far out, and the centre too.", "Densities of states are of both spins, and are converged to about 5%, except beside narrow peaks and in dips. Those at the Fermi level are averaged over about 0.1 eV, so beside a steep edge they take in its tail.", "The rest of the states lies in shells that aren't named, such as most elements' outer s, or in no orbital, as between the atoms. Most metals' empty p shells aren't projected on, so their neighbours' counts and shares take in part of that weight."], "structure": {"cell": {"a": 3.979, "b": 11.955, "c": 5.623}, "sites": [["Rh", "4k", 0, 0, 0.2458], ["Rh", "8n", 0, 0.3327, 0.2465], ["Be", "2b", 0.5, 0, 0], ["Be", "4i", 0, 0.1656, 0], ["Be", "4j", 0, 0.1781, 0.5], ["As", "2c", 0.5, 0, 0.5]], "relaxed_in": "r²SCAN", "starting_structure": "a calculated one from the Alexandria database"}, "values": {"filled_shells": {"Rh 4d": {"electrons_per_atom": 8.3, "centre_eV": -2.9, "lower_mark_eV": -5.5, "upper_mark_eV": -1.0}, "As 4s": {"electrons_per_atom": 1.3, "centre_eV": -13.28, "lower_mark_eV": -13.8, "upper_mark_eV": -8.1}, "As 4p": {"electrons_per_atom": 3.1, "centre_eV": -6.03, "lower_mark_eV": -7.8, "upper_mark_eV": -2.2}}, "states_at_the_fermi_level_per_eV_per_atom": 0.22, "mean_states_per_eV_per_atom_in_ranges_from_the_fermi_level": {"−1.5 to 0 eV": 0.69, "−0.3 to 0 eV": 0.24, "0 to 0.3 eV": 0.2, "0 to 1.5 eV": 0.22}, "shares_at_the_fermi_level_percent": {"Rh 4d": 69, "As 4p": 4, "As 4s": 1, "the rest": 26}, "states_at_the_fermi_level_per_eV_per_atom_of_its_element": {"Rh 4d": 0.3, "As 4s": 0.021, "As 4p": 0.1}}, "ground_state": {"method": "r²SCAN", "program": "our DFT code", "energy_above_hull_meV_per_atom": 0, "magnetic_order": "none"}, "notes_on_the_results": {"notes": ["Within 1.5 eV of the Fermi level the density of states, per eV and atom and averaged over about 0.1 eV, is highest (1.29) at the lower end of that range. Within 1.5 eV of the Fermi level it is lowest (0.16) at +0.75 eV."]}, "run_times": {"this_property": ["Our DFT code, r²SCAN single point with density of states (12 atoms, 700 k-points, 3,468-point k-mesh for the density of states): 37 s on 16 vCPUs (Intel Xeon)."]}}